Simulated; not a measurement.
{"formula": "KIrF6", "space_group": "R-3", "property": "magnetic ground state among collinear orders", "method": {"name": "r²SCAN", "program": "dft", "known_error": "On insulators without a U in our tests, it told rightly whether a magnet has a net moment or is an antiferromagnet in 124 of 135, missed measured ordered moments by 0.4 μB on average, and gave an order to 9 of 22 that really have none. Its competing phases and elements may have used one too. Put on one zero, their energies agreed within 0.13 meV per atom in nine of ten, but about one magnetic run in fifty ended in another state."}, "notes": ["The moments are spins alone, and a site's is that within a sphere whose radius is about 0.4 of its atom's shortest bond. That holds only a third to three quarters of a 4d or 5d ion's spin.", "The values with spin–orbit coupling rest on a further run, with no atom moved and the spins started along c. All the others leave it out.", "The magnetic orders were compared without spin–orbit coupling, which is strong on Ir, and can change which is lowest."], "caution": "Some of these results are doubtful; see the notes after them.", "values": {"magnetic_order": "antiferromagnetic", "kind_of_order_is_decided_in_this_method": true, "net_moment_μB_per_formula_unit": 0.0, "site_moments_μB": {"Ir": [0.9, -0.9], "F": [0.11, -0.11, 0.08, -0.08]}, "with_spin_orbit": {"sizes_of_spin_moments_μB": {"Ir": 0.78}}, "without_it_on_the_same_k_points": {"sizes_of_spin_moments_μB": {"Ir": 0.9}}, "list_of_orders": [{"order": "spins opposed in all of the Ir–Ir pairs at 4.94 Å", "energy_meV_per_magnetic_atom": -0.2}, {"order": "spins opposed in 5/6 of the Ir–Ir pairs at 4.94 Å", "energy_meV_per_magnetic_atom": -0.1}, {"order": "the ground state's order (spins opposed in 2/3 of the Ir–Ir pairs at 4.94 Å)", "energy_meV_per_magnetic_atom": -0.1}, {"order": "spins opposed in 1/3 of the Ir–Ir pairs at 4.94 Å", "energy_meV_per_magnetic_atom": 0.0}, {"order": "parallel spins", "energy_meV_per_magnetic_atom": 0}]}, "structure": {"cell": {"a": 7.437, "c": 7.307}, "sites": [["K", "3a", 0, 0, 0], ["Ir", "3b", 0, 0, 0.5], ["F", "18f", 0.0632, 0.2295, 0.6524]], "relaxed_in": "r²SCAN", "starting_structure": "a calculated one from the Materials Cloud three-dimensional crystals database, as copied in the data set Massive Atomic Diversity"}, "ground_state": {"method": "r²SCAN", "program": "dft", "energy_above_hull_meV_per_atom": 0}, "notes_on_the_results": {"notes": ["By their coarse meshes of k-points, the list's energies can be several meV off.", "Spins are opposed in 2/3 of the Ir–Ir pairs at 4.94 Å and in 2/3 at 6.49 Å. The spins form alternating (110) layers, 3.7 Å apart.", "This is the lowest state found from seven collinear starts. The list's distances and energies, per Ir, are from rougher runs with fewer k-points, on the structure to which parallel spins first relaxed. With the two compared states relaxed and with the full k-points, this state lies 2.1 meV per Ir below parallel spins. The list leaves out further states, from +0.1 up.", "Parallel spins gain 7.1 meV per Ir by a distortion that changes the crystal's symmetry, to which an opposed order led, and the comparison allows for that.", "In its magnetic order, a distortion strains the crystal by up to 1.6% and shifts atoms by up to 0.04 Å, which is averaged out in the structure that is given. Before that averaging, Ir has 6 F (2 at 1.88, 2 at 1.89 and 2 at 1.91 Å).", "Without a U, the gap in r²SCAN of a compound with moments on an open d shell can be several times too narrow.", "By the formula's charges, its Ir has four 5d electrons, and in an octahedron spin–orbit coupling usually leaves such an ion with no moment (J = 0). So the real crystal may well have no moments on Ir, and no order of them. In our tests K₂OsBr₆ and Ba₂YIrO₆ kept their moments even with the coupling, though both are really non-magnetic (Warzanowski et al., doi:10.1103/PhysRevB.108.125120, 2023; and Hammerath et al., arXiv:1707.06027, 2017)."]}}